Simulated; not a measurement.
{"formula": "CaZr2TeO8", "space_group": "Cmmm", "property": "spin–orbit splittings at the band edges", "method": {"name": "r²SCAN with spin–orbit coupling", "program": "dft", "known_error": "In our tests on 11 semiconductors with no atom heavier than tellurium, r²SCAN's split-off energies were typically 5% under the measured ones (in Carrier and Wei, arXiv:cond-mat/0403409), while its gaps are usually too narrow, and its spin splittings have had only one test against measurement (Sakano et al., arXiv:1205.3005)."}, "notes": ["The bands, and so the gap, were made self-consistent with spin–orbit coupling, with no atom moved.", "The crystal has an inversion, which with time reversal keeps every level twofold, so no band's spins are split.", "Coordinates of k are in the reciprocal axes of the conventional cell.", "The remaining notes are on the crystal's structure and ground state.", "The gap in r²SCAN is typically 20 to 30% too narrow, by our tests."], "structure": {"cell": {"a": 6.759, "b": 6.889, "c": 6.605}, "sites": [["Ca", "2a", 0, 0, 0], ["Zr", "4l", 0, 0.5, 0.2442], ["Te", "2d", 0, 0, 0.5], ["O", "4i", 0, 0.3204, 0], ["O", "4j", 0, 0.285, 0.5], ["O", "8o", 0.195, 0, 0.2894]], "relaxed_in": "r²SCAN", "starting_structure": "a calculated one from the Alexandria database"}, "values": {"r²SCAN_gap_without_the_coupling_eV": 2.84, "r²SCAN_gap_with_the_coupling_eV": 2.85, "valence_top_at": "Γ", "conduction_bottom_at": "zone-boundary point k = (0, 1, 0.5)", "valence_spin_splitting_meV": 0, "valence_spin_splitting_coefficient_α_eV_Å": 0, "conduction_spin_splitting_meV": 0, "conduction_spin_splitting_coefficient_α_eV_Å": 0}, "ground_state": {"method": "r²SCAN", "program": "dft", "energy_above_hull_meV_per_atom": 63, "magnetic_order": "none"}, "notes_on_the_results": {"notes": ["Without the coupling, neither edge is a threefold level that lies clear of the other bands, so no split-off energy is given."]}, "run_times": {"this_property": ["r²SCAN+SOC single point with band energies (12 atoms, 72 k-points, with a search for the band edges over many further k-points): 11 s on 16 vCPUs (AMD EPYC)."]}}